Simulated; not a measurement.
{"formula": "CaO2", "space_group": "C2/c", "property": "lattice thermal conductivity", "of": {"temperature_K": 600}, "method": {"name": "the phonons' Boltzmann equation with three-phonon, four-phonon and isotope scattering, and wave-like tunnelling between branches, on forces from r²SCAN", "program": "The DFT code, phono3py 4.13 and FourPhonon 1.3, with our own scripts for the force constants", "known_error": "In our tests near 300 K, some in PBEsol, crystals that were too anharmonic for this method or had imaginary modes came out at 0.3 to 4 times the measured value."}, "notes": ["Wavevectors q are in the reciprocal axes of the conventional cell.", "The remaining notes are on the crystal's structure and ground state.", "The gap in r²SCAN is typically 20 to 30% too narrow, by our tests."], "caution": "Some of these results are doubtful; see the notes after them.", "values": {"conductivity_W_per_m_K": null}, "structure": {"cell": {"a": 6.768, "b": 3.636, "c": 6.995, "beta": 118.15}, "sites": [["Ca", "4e", 0, 0.1422, 0.25], ["O", "8f", 0.2434, 0.1434, 0.0879]], "relaxed_in": "r²SCAN", "starting_structure": "a calculated one from the Open Quantum Materials Database"}, "ground_state": {"method": "r²SCAN", "program": "dft", "energy_above_hull_meV_per_atom": 0, "magnetic_order": "none"}, "notes_on_the_results": {"notes": ["The conductivity isn't settled, since in displacements as large as thermal motion's at 600 K the cubic forces are 32.9% of the harmonic ones, and we trust force constants of the lattice at rest only up to 30%. Its phonons' widths are on average 3.6% of their frequencies. The fitted force constants give no imaginary phonon.", "The solution itself came to 5.14 W/(m K), as a mean over directions. That and the figures below may be far off, and count as no values. In our tests, crystals that were too anharmonic mostly came out at 0.4 to 0.9 times their measured conductivities, but CuI at 4 times. The force constants were fitted to the forces in 244 randomly displaced supercells, with Born charges found by perturbation theory with r²SCAN.", "By direction, the solution came to 5.20 W/(m K) along a, 5.01 along b and 4.74 along c, and its principal values are 4.64, 5.01 and 5.77. The lowest lies 17° from c.", "The heat capacity is 3.06 MJ/(m³ K). In displacements as large as classical thermal motion's, the cubic forces are 33% of the harmonic ones. The strongest bonds set that figure, which says little of a loosely held atom. Over all the modes, most of which carry little heat, the phonons' widths are on average 3.6% of their frequencies, and would be 1.8% without four-phonon scattering. Four-phonon collisions make 19% of the scattering of those that carry the heat.", "Half of the heat is carried by phonons below 127 cm⁻¹, and nine tenths below 258, in a spectrum that reaches 892 and whose widest gap runs from 501 to 863. Half is carried by free paths of over 6.0 nm, in modes that hold 3.3% of the heat capacity. Half is carried by phonons that are faster than 3.6 km/s, and half by those that live longer than 1.6 ps. These medians follow whichever modes still carry the heat, so more scattering can raise them.", "By frequency, in steps of 50 cm⁻¹ from zero, the shares of the heat are 16, 22, 22, 19, 10, 5 and 2%, with 4% above 350. By branch, counted from the lowest at each wavevector, the first 6 carry 21, 25, 25, 7, 7 and 4%, and the other 12 together 11%.", "These are the 8 modes with the largest shares of the heat on this mesh of 1,890 wavevectors, each with its number of equivalent wavevectors, its frequency, speed and lifetime, and their joint share: branch 3 at q = (1/9, 0, 0), ×2, 48 cm⁻¹, 7.7 km/s, 20 ps, 2.4%; branch 2 at q = (1/9, 1/15, 0), ×4, 37 cm⁻¹, 4.2 km/s, 26 ps, 1.8%; branch 3 at q = (0, 1/15, 0), ×2, 43 cm⁻¹, 7.0 km/s, 15 ps, 1.6%; branch 3 at q = (0, 0, 1/7), ×2, 53 cm⁻¹, 6.8 km/s, 12 ps, 1.3%; branch 2 at q = (1/9, 0, −1/7), ×2, 27 cm⁻¹, 3.8 km/s, 32 ps, 1.1%; branch 3 at q = (1/9, 1/15, −1/7), ×4, 68 cm⁻¹, 7.1 km/s, 5.3 ps, 1.0%; branch 2 at q = (0, 1/15, 1/7), ×4, 39 cm⁻¹, 4.1 km/s, 14 ps, 0.9%; branch 1 at q = (1/9, 0, −1/7), ×2, 25 cm⁻¹, 3.8 km/s, 26 ps, 0.9%. The modes nearest Γ also stand for the longer waves that the mesh misses, so their shares, and those of the lowest frequencies, depend on the mesh. The four-phonon rates are sampled at random, so the lifetime and share of a mode that is scattered mostly that way can be far off.", "It would be 31% higher without four-phonon scattering, the same with one isotope of each element, and 1% lower by relaxation times, which treat every collision as resisting the flow. Tunnelling between modes gives 9% of it, or 0.45 W/(m K), which is left out of the shares of the heat above. Our own correction for the longest sound waves, which phono3py's mesh samples poorly, gives 7% of the conductivity. In grains of 100 nm, whose walls scatter every phonon, it is 4.45 W/(m K), or 87% as much. Of the heat in those grains, tunnelling aside, half is carried below 141 cm⁻¹ and nine tenths below 270, and the lowest three branches carry 67%. With the bulk crystal's tunnelling, the conductivity within such a grain is 4.46 W/(m K) along a, 4.38 along b and 4.10 along c. Tunnelling isn't calculated again for the mean values without four-phonon scattering, with one isotope of each element and in grains, but is held at 0.45 W/(m K).", "By the fitted force constants, the lowest optical mode at Γ is 159 cm⁻¹, moving the atoms mostly along a, with 74% of its kinetic energy on Ca and 26% on O; and the lowest mode of the waves that double the cell, at q = (0, 0, 1/2), is 96 cm⁻¹, with 61% of its kinetic energy on Ca and 39% on O.", "A separate calculation of its harmonic spectrum, by frozen waves, found no imaginary mode at its own wavevectors."]}, "run_times": {"this_property": ["Drawing of randomly displaced supercells: 1 s on 4 vCPUs (Intel Xeon).", "r²SCAN single point, 246 runs: from 4 s (18 atoms, 2×2×2 k-mesh) to 19 s (30 atoms, 16 k-points) on 4 vCPUs (AMD EPYC), summing to 34 min.", "r²SCAN single point, 2 runs (30 atoms, 3×3×3 k-mesh): 9 to 10 s each on 16 vCPUs (AMD EPYC).", "r²SCAN DFPT permittivity and Born charges with their ground state (6 atoms, 128 k-points, further k-points of its own for the field's response): 8 s on 16 vCPUs (AMD EPYC).", "phono3py and FourPhonon, phonon Boltzmann transport with three-phonon scattering and randomly sampled four-phonon processes, after a fit of force constants to given forces (6 atoms, 1,890 three-phonon q-points): 4.4 min on 16 vCPUs (AMD EPYC).", "Together these used 3.5 vCPU-hours."]}}